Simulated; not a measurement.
{"formula": "BaS", "space_group": "Fm-3m", "property": "Bader charges", "method": {"name": "r²SCAN+rVV10, with Bader's analysis of the density", "program": "our DFT code", "known_error": "In our tests on over 100 crystals, our DFT code's and VASP's mean charges of an element differed by 0.01 e in the median, and by about 0.3 e at most, in perchlorates, where our DFT code's match a calculation with all the electrons."}, "notes": ["A Bader charge is not an oxidation state: in a salt it's usually smaller, and in an alloy it also counts how the atoms share the space.", "Our own script averages the atoms' charges, and gives any maximum of the density on a bond between two like atoms of a non-metal or metalloid to those atoms.", "The remaining notes are on the crystal's structure and ground state.", "The gap in r²SCAN+rVV10 is typically 20 to 30% too narrow, by our tests."], "values": {"mean_charges_e": {"Ba": 1.46, "S": -1.46}, "mean_basin_volumes_Å3": {"Ba": 27.8, "S": 37.5}}, "structure": {"cell": {"a": 6.392}, "sites": [["Ba", "4a", 0, 0, 0], ["S", "4b", 0.5, 0.5, 0.5]], "relaxed_in": "r²SCAN+rVV10", "starting_structure": "a measured one from the Crystallography Open Database"}, "ground_state": {"method": "r²SCAN+rVV10", "program": "our DFT code", "energy_above_hull_meV_per_atom": 0, "magnetic_order": "none"}, "run_times": {"this_property": ["Our DFT code, r²SCAN+rVV10 single point with Bader charges (2 atoms, 8×8×8 k-mesh): 5 s on 4 vCPUs (AMD EPYC)."]}}